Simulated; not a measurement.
{"formula": "Cs4PtTe", "space_group": "P4/mmm", "property": "band gap", "method": {"name": "HSE06, without phonons or spin–orbit coupling, but for the values that name the coupling", "program": "dft", "known_error": "In our tests on nine compounds of Pd, Pt or Ir without moments, none an oxide, fluoride or chloride, HSE06 missed the measured gap by 0.3 eV on average, either way."}, "notes": ["The change that spin–orbit coupling makes to the gap is from HSE06 made self-consistent with it."], "structure": {"cell": {"a": 6.01, "c": 8.647}, "sites": [["Cs", "4i", 0, 0.5, 0.2307], ["Pt", "1a", 0, 0, 0], ["Te", "1d", 0.5, 0.5, 0.5]], "relaxed_in": "r²SCAN", "starting_structure": "a calculated one from the Open Quantum Materials Database"}, "values": {"band_gap_eV": 2.13, "gap_type": "indirect", "valence_top_at": "A", "conduction_bottom_at": "Z", "least_direct_gap_eV": 2.27, "least_direct_gap_at": "Z", "band_gap_with_spin_orbit_eV": 1.86, "gap_type_with_spin_orbit": "direct, or nearly so", "least_direct_gap_with_spin_orbit_eV": 1.86}, "ground_state": {"method": "r²SCAN", "program": "dft", "energy_above_hull_meV_per_atom": 37, "band_gap_eV": 1.57, "band_gap_with_spin_orbit_eV": 1.18, "magnetic_order": "none"}, "run_times": {"this_property": ["HSE06 single point with band energies, 2 runs (6 atoms, bands at 1 k-point): 8 s (18 k-points) and 10 s (32 k-points) on 16 vCPUs (Intel Xeon).", "HSE06+SOC single point with band energies (6 atoms, 18 k-points, bands at 1 k-point): 35 s on 16 vCPUs (Intel Xeon).", "Together these used 14 vCPU-minutes."]}}